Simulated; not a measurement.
{"formula": "NaIF6", "space_group": "R-3", "property": "orbital make-up of the electronic states", "method": {"name": "r²SCAN, with Löwdin's projections of the states", "program": "our DFT code", "known_error": "In our tests on 61 crystals, our DFT code and VASP agreed within 0.05 eV on a centre and 1 point on a share nine times in ten, but another choice of orbitals often changes a share by 10 to 60% of itself, and typically moves a centre by 0.1 eV, or by 0.3 for an early metal's d and 0.7 for a metal's p."}, "notes": ["Our DFT code projects the states on free atoms' orbitals, made orthogonal by Löwdin's method, and our own script averages over energy, so counts and shares are approximate.", "A shell's centre is the mean energy of the middle 80% of its filled states, over all its element's atoms, and its marks are the means around their 10% and 90% points. Its count includes its share of the bonds, so a formally empty shell has one too.", "What a shell has below the lowest energy that is counted, as in the 2s bands of N, O and F, is left out, so its count can be short.", "Energies are from the valence-band top, and states are counted down to −12 eV. A shell may have gaps between its marks, so its centre is a mean and needn't be a level. Weight in a distant band can pull a mark far out, and the centre too.", "The shares of the highest filled and the lowest empty state are means over any states that are degenerate with them. Those within 0.3 eV can differ, since a flatter band nearby can outweigh that state.", "The rest of the states lies in shells that aren't named, such as most elements' outer s, or in no orbital, as between the atoms. Most metals' empty p shells aren't projected on, so their neighbours' counts and shares take in part of that weight.", "These states are calculated without spin–orbit coupling, which would split I 5p.", "The remaining notes are on the crystal's structure and ground state.", "The gap of a halide in r²SCAN is typically 25 to 35% too narrow, by our tests.", "With spin–orbit coupling a gap in r²SCAN is usually too narrow, so it needn't be nearer the real one than the gap without."], "structure": {"cell": {"a": 5.365, "c": 15.342}, "sites": [["Na", "3a", 0, 0, 0], ["I", "3b", 0, 0, 0.5], ["F", "18f", 0.0226, 0.3739, 0.2426]], "relaxed_in": "r²SCAN", "starting_structure": "a calculated one, made by putting other elements into a structure from the Materials Project or the Crystallography Open Database and relaxing it with the learned potential PET-OMat"}, "values": {"filled_shells": {"I 5p": {"electrons_per_atom": 1.7, "centre_eV": -6.68, "lower_mark_eV": -6.8, "upper_mark_eV": -6.6}, "F 2p": {"electrons_per_atom": 5.5, "centre_eV": -3.34, "lower_mark_eV": -5.7, "upper_mark_eV": -2.2}}, "shares_within_0.3_eV_of_the_valence_band_top_percent": {"F 2p": 74, "the rest": 26}, "shares_within_0.3_eV_of_the_conduction_band_bottom_percent": {"I 5p": 60, "F 2p": 32, "the rest": 9}, "shares_of_the_highest_filled_state_percent": {"F 2p": 75, "the rest": 25}, "shares_of_the_lowest_empty_state_percent": {"I 5p": 55, "F 2p": 29, "the rest": 16}}, "ground_state": {"method": "r²SCAN", "program": "our DFT code", "energy_above_hull_meV_per_atom": 31, "magnetic_order": "none"}, "run_times": {"this_property": ["Our DFT code, r²SCAN single point with density of states (8 atoms, 6×6×6 k-mesh, 13×13×13 k-mesh for the density of states): 22 s on 16 vCPUs (Intel Xeon)."]}}